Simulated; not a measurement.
{"reaction": "[Ti(OH)₄(H₂O)₂] + C₆H₉NO₆ ⇌ [Ti(C₆H₆NO₆)(OH)(H₂O)] + 4 H₂O", "what": "Exchange of hydroxide, oxide or water for C₆H₉NO₆, to give Ti(IV) with 1 × nitrilotriacetate, at a net charge of 0", "ligand": {"name": "nitrilotriacetate", "as_a_neutral_molecule": "C₆H₉NO₆", "SMILES_without_its_movable_protons,_and_with_its_donors_numbered": "[N:1](CC([O-:4])=[O:5])(CC([O-:6])=[O:7])CC([O-:2])=[O:3]"}, "about": "An equilibrium in water at 25 °C and infinite dilution, of the sort that decides what wet etches, cleans and polishes dissolve and keep in solution. A complex here has one central atom, and is given in its lowest form found, with whatever number of bound waters that has. Ions and ligands are crossed to fill series, so many of these species would really precipitate, polymerise or react further, or form too slowly to be seen, and none of that is considered.", "series": ["Exchange of hydroxide, oxide or water for C₆H₉NO₆, to give M(IV) with 1 × nitrilotriacetate, at a net charge of 0", "Exchange of hydroxide, oxide or water for L, with a charge of 0, to give Ti(IV) with 1 × L, at a net charge of 0", "Exchange of hydroxide, oxide or water for C₆H₉NO₆, to give Ti(IV) with n × nitrilotriacetate, at a net charge of 0", "Exchange of hydroxide, oxide or water for C₆H₉NO₆, to give Ti(IV) with 1 × nitrilotriacetate, at a net charge of q"], "method": {"solvent": "There are two models of the water, both inside a continuum. The fuller one gives each solute 12 explicit outer waters, beyond any that are bound to its centre. The other has no outer waters. The continuum has no hydrogen bonds, and hydrates small or highly charged ions too weakly, so without outer waters a reaction that neutralises charge is often too favourable by many powers of ten.", "structures": "The learned potential OrbMol-v2, with a cheap continuum and corrections from DFT, searched the number of bound waters, the donors, the protons' places, the shape and the conformation. The lowest forms were then relaxed in B3LYP-D4 by PySCF, in C-PCM water with SMD's radii, with def2-SVP on H to F, def2-TZVP on heavier atoms (less the main groups' f functions), and diffuse functions on N, chalcogens and halogens. They were ranked by their free energy in ωB97M-V, the main method, less 8 kJ/mol for each bound water, which is our estimate of its gain from outer waters. The lowest was given outer waters, as were any close second and any likely form with one or two more bound waters, which may last only among outer ones. The lowest of those was then taken, by that method and the potential's vibrations, or by DFT's own where those were in doubt. It's used in every method. The model with no outer waters uses the form from which that cluster was begun, which needn't be its own lowest. Except under its clusters, a species is described below as it is with no outer waters.", "outer_waters": "The learned potential searched about 250 arrangements of the outer waters on that form, and B3LYP-D4 relaxed the whole of the likeliest cluster in which the solute keeps its protons and ligands. Its vibrations are from one-sided differences of DFT's forces, less the potential's estimate of their anharmonic error. A solute X has the chemical potential of X(H₂O)₁₂, less that of (H₂O)₁₂ at a twelfth of the liquid's concentration. One minimum so stands for the liquid's many arrangements. Bound waters may come off as it relaxes, which leaves more than 12 outer ones, and those further ones are subtracted at water's own chemical potential. The solute's conformation isn't searched again among the waters, so it may keep an inner hydrogen bond that they would really open. A free ligand, or an ion with only water's ligands, usually has the mean of two or three independent searches. Any CCSD(T) value with outer waters is ωB97M-V's, plus what CCSD(T) changes in the reaction without them, in which each proton is for this counted as H₃O⁺ less H₂O. There is none if a species has another form among the waters.", "free_energies": "All methods share the terms for nuclear motion: a rigid rotor with B3LYP-D4's unscaled harmonic vibrations, from differences of its forces, with Grimme's free-rotor entropy for modes under about 100 cm⁻¹. Small imaginary wavenumbers, which waters' nearly free turns often give, count as real. The terms include the spin's multiplicity and the symmetry number, which for a complex and its clusters is that of its donors on the nearest ideal polyhedron, halved if it's chiral and its ligand isn't. A linear complex has the whole molecule's, if that is larger. Other forms, conformers and orbital degeneracy aren't counted. Solutes are at 1 mol/L, and water is the pure liquid.", "stand_ins": "So it searched again, with a closed-shell element standing in for the centre, for the outer waters of [Ti(OH)₄(H₂O)₂], and for the outer waters of [Ti(C₆H₆NO₆)(OH)(H₂O)]. DFT relaxed both results with the real element, and the second was taken if it was clearly lower or a new form.", "open_forms": "Where one of the free ligand's lowest forms was closed by a hydrogen bond from an acidic OH, its open conformers were searched too, and the lowest was also given outer waters, unless it lay far higher.", "energies": "Final energies are single points by PySCF, in the def2-TZVPD basis with density fitting, in SMD's continuum of water at 25 °C, with SMD18's radii for Br and I and at least 2 Å for each metal. Elements past Kr have def2's scalar-relativistic core potentials, and there is no other relativity, no spin–orbit coupling and no counterpoise correction. The second continuum is C-PCM, with 1.2 times the van der Waals radii (1.32 Å for H, and at least 2.4 Å for metals) and no surface tensions. The values in a vacuum are on the same structures. There most ions with two or more negative charges don't bind their last electrons, which only the basis holds in.", "water": "With outer waters, a water molecule's chemical potential is the step from (H₂O)₁₂ to (H₂O)₁₃, by the means of about 16 searches of each. Without them, it's that of one molecule in the continuum, at 55.34 mol/L.", "properties": "Charges, spins and Wiberg's bond orders are of ωB97M-V's orbitals in SMD, in intrinsic atomic orbitals that are built on the free atoms' Hartree–Fock orbitals. The frontier levels are that calculation's too, where the lowest empty one is often a diffuse state, and the dipole is about the centre of mass.", "tests": "Of 464 species that were searched again with twice the starts, 13 came out over 14 kJ/mol lower with outer waters, which is 2.5 powers of ten in a constant, and 13 as much higher. The largest fall was 25 kJ/mol. Of 925 searches of outer waters on ions that had several, 1 ended over 25 kJ/mol above their middle one, or the lower of two. Such a stray is left out, but wouldn't be noticed in a complex with a ligand, which nearly always has only one. In 189 reactions with no outer waters, ωB97M-V/def2-QZVPPD was 2.9 kJ/mol from the main method on average (4.2% of their free energies' mean size). In 189 reactions with no outer waters, ωB97M-V by Psi4 was 0.9 kJ/mol from the main method on average (1.3% of their free energies' mean size).", "runs": "The runs below include those on rival forms, whose warnings needn't apply to the forms that are used."}, "doubts": ["Some of these results are doubtful; see the notes after them."], "results": [{"model": "with 12 outer waters", "equation": "[Ti(OH)₄(H₂O)₂] + C₆H₉NO₆ ⇌ [Ti(C₆H₆NO₆)(OH)(H₂O)] + 4 H₂O", "known_error": "We found too few measured constants of this sort to check it. As a rough guide, this is the check of our binding constants. Against 553 binding constants that were measured, or follow from measured constants, ωB97M-V's values with 12 outer waters were 2.5 powers of ten off on average (50% of their mean size), with a mean error of +1.8.", "scatter": "Independent searches of one solute's outer waters scatter by about 6 kJ/mol, which here is a standard deviation of about 1.4 in the value.", "log₁₀ K of exchange": {"ωB97M-V": 15.0, "PBE0-D3(BJ)": 17.7, "r²SCAN-D4": 12.9}, "agreement": "The 3 methods agree in sign, and span 4.8, or 32% of ωB97M-V's value. They share the structures and the model of the water, whose errors aren't in that spread."}, {"model": "with no outer waters", "equation": "[Ti(OH)₄(H₂O)₂] + C₆H₉NO₆ ⇌ [Ti(C₆H₆NO₆)(OH)(H₂O)] + 4 H₂O", "known_error": "We found too few measured constants of this sort to check it. As a rough guide, this is the check of our binding constants. Against 553 binding constants that were measured, or follow from measured constants, ωB97M-V's values with no outer waters were 9.3 powers of ten off on average (185% of their mean size), with a mean error of +9.3.", "log₁₀ K of exchange": {"ωB97M-V": 19.6, "PBE0-D3(BJ)": 21.3, "r²SCAN-D4": 18.4, "LC-ωPBE-D3(BJ)": 22.1}, "agreement": "The 4 methods agree in sign, and span 3.7, or 19% of ωB97M-V's value. They share the structures and the model of the water, whose errors aren't in that spread.", "in_another_continuum": {"ωB97M-V in C-PCM": 21.7}}], "free_energy's_parts_kJ_per_mol": {"ωB97M-V energy in a vacuum": -107.4, "ωB97M-V SMD solvation": 62.2, "B3LYP-D4 nuclear motion, with spin and symmetry": -66.9, "total with no outer waters": -112.1, "ωB97M-V change to the model with outer waters": 26.4, "total with 12 outer waters": -85.7}, "species": [{"species": "[Ti(OH)₄(H₂O)₂]", "spin": "singlet", "coordination_number": 6, "shape": "distorted octahedral", "opposite_each_other": ["H₂O and OH", "H₂O and OH", "OH and OH"], "bonds_to_the_centre": [{"donor": "OH", "B3LYP-D4_lengths_Å": [1.843, 1.851, 1.873, 1.9], "ωB97M-V_bond_orders": [0.96, 0.92, 0.86, 0.77]}, {"donor": "H₂O", "B3LYP-D4_lengths_Å": [2.32, 2.424], "ωB97M-V_bond_orders": [0.22, 0.17]}], "ωB97M-V_charges_e": {"Ti": 1.49, "OH, on average": -0.43, "H₂O, on average": 0.12}, "most_positive_proton": {"on": "O", "ωB97M-V_charge_e": 0.427, "B3LYP-D4_bond_length_Å": 0.97}, "ωB97M-V_levels_eV": {"highest filled": -10.737, "lowest empty": 0.595}, "ωB97M-V_dipole_D": 10.85, "ωB97M-V_SMD_solvation_energy_kJ_per_mol": -156.3, "B3LYP-D4_zero_point_energy_kJ_per_mol": 260.5, "symmetry_number": 2, "searched": {"relaxations by the learned potential": 264, "constitutions ranked by DFT": 17, "forms that DFT began to relax": 7}, "other_forms": [{"form": "[Ti(OH)₄]", "spin": "singlet", "shape": "tetrahedral", "donors": {"OH": 4}, "free_energy_above_it_with_no_outer_waters_kJ_per_mol": {"ωB97M-V": -23.2, "PBE0-D3(BJ)": -31.7, "r²SCAN-D4": -17.3, "LC-ωPBE-D3(BJ)": -33.4}}, {"form": "[Ti(OH)₄(H₂O)]", "spin": "singlet", "shape": "trigonal bipyramidal", "donors": {"OH": 4, "H₂O": 1}, "free_energy_above_it_with_no_outer_waters_kJ_per_mol": {"ωB97M-V": -15.1, "PBE0-D3(BJ)": -18.9, "r²SCAN-D4": -11.7, "LC-ωPBE-D3(BJ)": -19.8}}], "forms_compared_with_outer_waters": {"about": "Each is from its own search, and as DFT left it. Their free energies are by ωB97M-V and the learned potential's vibrations, and are unsure by about 10 kJ/mol. ", "forms": [{"form": "[Ti(OH)₄(H₂O)₂]", "spin": "singlet", "shape": "octahedral", "donors": {"OH": 4, "H₂O": 2}, "free_energy_kJ_per_mol": 0}, {"form": "[Ti(OH)₄(H₂O)]", "spin": "singlet", "shape": "trigonal bipyramidal", "donors": {"OH": 4, "H₂O": 1}, "free_energy_kJ_per_mol": 0}, {"form": "[Ti(OH)₄]", "spin": "singlet", "shape": "tetrahedral", "donors": {"OH": 4}, "free_energy_kJ_per_mol": 4}]}, "its_clusters_with_outer_waters": [{"hydrogen_bonds_given_to_the_outer_waters": 8, "hydrogen_bonds_taken_from_them": 6, "ωB97M-V_charge_on_them_e": 0.03, "B3LYP-D4_bonds_to_the_centre_Å": {"OH": [1.845, 1.846, 1.859, 1.969], "H₂O": [2.232, 2.536]}, "ωB97M-V_chemical_potential_less_that_with_no_outer_waters_kJ_per_mol": 7.1}, {"hydrogen_bonds_given_to_the_outer_waters": 6, "hydrogen_bonds_taken_from_them": 6, "ωB97M-V_charge_on_them_e": 0.01, "B3LYP-D4_bonds_to_the_centre_Å": {"OH": [1.823, 1.834, 1.872, 1.958], "H₂O": [2.372, 2.415]}, "ωB97M-V_chemical_potential_less_that_with_no_outer_waters_kJ_per_mol": -1.8}]}, {"species": "C₆H₉NO₆", "spin": "singlet", "the_ligands'_movable_protons_are_on": {"amine N": 1, "carboxyl O": 2}, "most_positive_proton": {"on": "O", "ωB97M-V_charge_e": 0.44, "B3LYP-D4_bond_length_Å": 0.978}, "ωB97M-V_most_negative_donor's_charge_e": -0.74, "ωB97M-V_levels_eV": {"highest filled": -10.055, "lowest empty": 0.799}, "ωB97M-V_dipole_D": 18.08, "ωB97M-V_SMD_solvation_energy_kJ_per_mol": -207.7, "B3LYP-D4_zero_point_energy_kJ_per_mol": 438.0, "symmetry_number": 1, "searched": {"relaxations by the learned potential": 792, "constitutions ranked by DFT": 6, "forms that DFT began to relax": 19}, "other_forms": [{"form": "C₆H₉NO₆", "spin": "singlet", "the_ligands'_movable_protons_are_on": {"carboxyl O": 3}, "conformation": "closed by a hydrogen bond from an acidic OH to another of its oxygens", "free_energy_above_it_with_no_outer_waters_kJ_per_mol": {"ωB97M-V": -0.8, "PBE0-D3(BJ)": -2.8, "r²SCAN-D4": 4.7, "LC-ωPBE-D3(BJ)": -1.5}}], "forms_compared_with_outer_waters": {"about": "Each is from its own search, and as DFT left it. Their free energies are by ωB97M-V and the learned potential's vibrations, and are unsure by about 10 kJ/mol. ", "forms": [{"form": "C₆H₉NO₆", "spin": "singlet", "the_ligands'_movable_protons_are_on": {"amine N": 1, "carboxyl O": 2}, "free_energy_kJ_per_mol": 0}, {"form": "C₆H₉NO₆", "spin": "singlet", "the_ligands'_movable_protons_are_on": {"carboxyl O": 3}, "conformation": "closed by a hydrogen bond from an acidic OH to another of its oxygens", "free_energy_kJ_per_mol": 10}]}, "its_clusters_with_outer_waters": [{"hydrogen_bonds_given_to_the_outer_waters": 2, "hydrogen_bonds_taken_from_them": 4, "ωB97M-V_charge_on_them_e": 0.02, "ωB97M-V_chemical_potential_less_that_with_no_outer_waters_kJ_per_mol": -20.0}, {"hydrogen_bonds_given_to_the_outer_waters": 2, "hydrogen_bonds_taken_from_them": 4, "ωB97M-V_charge_on_them_e": 0.05, "ωB97M-V_chemical_potential_less_that_with_no_outer_waters_kJ_per_mol": -14.6}, {"hydrogen_bonds_given_to_the_outer_waters": 2, "hydrogen_bonds_taken_from_them": 4, "ωB97M-V_charge_on_them_e": 0.06, "ωB97M-V_chemical_potential_less_that_with_no_outer_waters_kJ_per_mol": -15.2}]}, {"species": "[Ti(C₆H₆NO₆)(OH)(H₂O)]", "spin": "singlet", "coordination_number": 6, "shape": "distorted octahedral", "opposite_each_other": ["H₂O and carboxyl O of C₆H₆NO₆", "OH and amine N of C₆H₆NO₆"], "bonds_to_the_centre": [{"donor": "carboxyl O of C₆H₆NO₆", "B3LYP-D4_lengths_Å": [1.924, 1.927, 1.929], "ωB97M-V_bond_orders": [0.66, 0.65, 0.65]}, {"donor": "amine N of C₆H₆NO₆", "B3LYP-D4_lengths_Å": [2.342], "ωB97M-V_bond_orders": [0.27]}, {"donor": "OH", "B3LYP-D4_lengths_Å": [1.78], "ωB97M-V_bond_orders": [1.16]}, {"donor": "H₂O", "B3LYP-D4_lengths_Å": [2.115], "ωB97M-V_bond_orders": [0.34]}], "ωB97M-V_charges_e": {"Ti": 1.5, "C₆H₆NO₆": -1.46, "OH": -0.24, "H₂O": 0.21}, "most_positive_proton": {"on": "O", "ωB97M-V_charge_e": 0.45, "B3LYP-D4_bond_length_Å": 0.972}, "ωB97M-V_levels_eV": {"highest filled": -10.424, "lowest empty": -0.549}, "ωB97M-V_dipole_D": 11.37, "ωB97M-V_SMD_solvation_energy_kJ_per_mol": -178.6, "B3LYP-D4_zero_point_energy_kJ_per_mol": 445.2, "symmetry_number": 1, "searched": {"relaxations by the learned potential": 308, "constitutions ranked by DFT": 32, "forms that DFT began to relax": 9}, "other_forms": [{"form": "[Ti(C₆H₇NO₆)(OH)₂]", "spin": "singlet", "shape": "octahedral", "donors": {"amine N of C₆H₇NO₆": 1, "carboxyl O of C₆H₇NO₆": 3, "OH": 2}, "the_ligands'_movable_protons_are_on": {"carboxyl O": 1}, "free_energy_above_it_with_no_outer_waters_kJ_per_mol": {"ωB97M-V": 8.6, "PBE0-D3(BJ)": 11.7, "r²SCAN-D4": 9.7, "LC-ωPBE-D3(BJ)": 8.8}}, {"form": "[Ti(C₆H₆NO₆)(OH)(H₂O)₂]", "spin": "singlet", "shape": "pentagonal bipyramidal", "donors": {"amine N of C₆H₆NO₆": 1, "carboxyl O of C₆H₆NO₆": 3, "OH": 1, "H₂O": 2}, "free_energy_above_it_with_no_outer_waters_kJ_per_mol": {"ωB97M-V": 19.7, "PBE0-D3(BJ)": 25.4, "r²SCAN-D4": 14.0, "LC-ωPBE-D3(BJ)": 25.9}}], "B3LYP-D4_harmonic_wavenumbers_cm⁻¹": "36i 13i 65 77 84 89 140 150 193 202 230 247 254 266 274 298 308 320 332 363 392 413 416 444 512 524 531 568 642 643 648 724 729 742 758 928 929 957 971 973 981 1014 1129 1139 1228 1272 1282 1298 1311 1330 1343 1350 1372 1414 1420 1454 1580 1698 1711 1724 3077 3079 3082 3136 3140 3140 3730 3799 3814", "B3LYP-D4_atoms_Å": "Ti 0.000 0.000 0.000; N 1.029 0.188 -2.096; C 2.430 -0.223 -1.879; C 2.521 -1.235 -0.746; O 1.520 -1.184 0.104; O 3.468 -1.995 -0.616; C 0.309 -0.733 -3.010; C -0.852 -1.462 -2.354; O -1.033 -1.215 -1.082; O -1.556 -2.232 -2.992; C 0.866 1.605 -2.484; C -0.392 2.192 -1.860; O -0.945 3.186 -2.304; O -0.799 1.569 -0.776; H 2.895 -0.627 -2.790; H 3.021 0.647 -1.555; H 0.995 -1.499 -3.400; H -0.086 -0.187 -3.879; H 0.853 1.742 -3.574; H 1.705 2.191 -2.080; O -0.892 -0.314 1.508; O 1.402 1.413 0.714; H -1.352 -0.999 2.017; H 1.117 2.313 0.942; H 2.086 1.149 1.352", "forms_compared_with_outer_waters": {"about": "Each is from its own search, and as DFT left it. Their free energies are by ωB97M-V and the learned potential's vibrations, and are unsure by about 10 kJ/mol. ", "forms": [{"form": "[Ti(C₆H₆NO₆)(OH)(H₂O)]", "spin": "singlet", "shape": "octahedral", "donors": {"amine N of C₆H₆NO₆": 1, "carboxyl O of C₆H₆NO₆": 3, "OH": 1, "H₂O": 1}, "free_energy_kJ_per_mol": 0}, {"form": "[Ti(C₆H₆NO₆)(OH)(H₂O)₂]", "spin": "singlet", "shape": "pentagonal bipyramidal", "donors": {"amine N of C₆H₆NO₆": 1, "carboxyl O of C₆H₆NO₆": 3, "OH": 1, "H₂O": 2}, "free_energy_kJ_per_mol": 4}, {"form": "[Ti(C₆H₇NO₆)(OH)₂]", "spin": "singlet", "shape": "octahedral", "donors": {"amine N of C₆H₇NO₆": 1, "carboxyl O of C₆H₇NO₆": 3, "OH": 2}, "the_ligands'_movable_protons_are_on": {"carboxyl O": 1}, "free_energy_kJ_per_mol": 11}]}, "its_clusters_with_outer_waters": [{"hydrogen_bonds_given_to_the_outer_waters": 3, "hydrogen_bonds_taken_from_them": 5, "ωB97M-V_charge_on_them_e": 0.1, "B3LYP-D4_bonds_to_the_centre_Å": {"carboxyl O of C₆H₆NO₆": [1.944, 1.959, 1.973], "amine N of C₆H₆NO₆": [2.356], "OH": [1.749], "H₂O": [2.025]}, "ωB97M-V_chemical_potential_less_that_with_no_outer_waters_kJ_per_mol": -23.6}], "the_first_cluster's_B3LYP-D4_atoms_Å": "Ti 0.000 0.000 0.000; N 0.975 0.563 -2.070; C 2.406 0.249 -1.909; C 2.600 -0.887 -0.918; O 1.612 -1.109 -0.107; O 3.660 -1.517 -0.860; C 0.321 -0.286 -3.095; C -0.740 -1.222 -2.535; O -0.940 -1.157 -1.248; O -1.356 -1.983 -3.273; C 0.680 1.994 -2.253; C -0.633 2.364 -1.582; O -1.254 3.378 -1.906; O -1.019 1.569 -0.628; H 2.896 0.007 -2.864; H 2.928 1.115 -1.476; H 1.066 -0.905 -3.616; H -0.162 0.339 -3.861; H 0.659 2.289 -3.312; H 1.451 2.597 -1.753; O -0.798 -0.467 1.484; O 1.276 1.379 0.756; H -0.937 -0.369 2.482; H 0.912 2.253 1.127; H 1.999 1.056 1.394; O 3.074 0.623 2.463; H 3.460 -0.268 2.282; H 2.562 0.530 3.301; O 4.148 -1.867 1.881; H 5.105 -1.904 2.032; H 4.045 -1.888 0.904; O -1.944 2.404 4.180; H -1.063 2.812 4.346; H -2.152 2.630 3.246; O -1.068 -0.101 4.029; H -1.486 0.807 4.131; H -1.630 -0.725 4.513; O -3.249 4.678 -0.452; H -2.960 5.599 -0.369; H -2.567 4.247 -1.015; O 1.502 0.578 4.721; H 1.806 0.190 5.555; H 0.602 0.205 4.557; O 5.756 -1.054 -2.657; H 5.008 -1.178 -2.033; H 5.931 -0.101 -2.640; O -2.353 2.930 1.485; H -2.774 3.643 0.950; H -2.035 2.298 0.810; O 0.364 3.594 1.765; H -0.612 3.485 1.695; H 0.548 3.520 2.734; O -0.341 5.109 -3.912; H -0.630 4.488 -3.208; H 0.535 5.407 -3.626; O 0.696 3.224 4.456; H 1.112 3.874 5.068; H 1.097 2.346 4.650; O 1.811 5.138 6.112; H 1.739 4.928 7.057; H 2.764 5.249 5.962"}], "notes_on_the_results": {"doubts": ["C₆H₉NO₆: In a cluster with outer waters: It has an imaginary wavenumber of 108i cm⁻¹, which was counted as real, so it may not be a minimum."]}, "run_times": ["a search by a learned potential (OrbMol-v2, with a cheap continuum), with single points by B3LYP-D4 in C-PCM water in PySCF, 2 runs (3 to 18 atoms): 18 to 147 s each on 8 vCPUs (AMD EPYC).", "relaxation of the likeliest forms by B3LYP-D4 in C-PCM water, in PySCF, 5 runs (15 to 22 atoms): 50 to 639 s each on 8 vCPUs (AMD EPYC, Intel Xeon).", "a search by a learned potential (OrbMol-v2, with a cheap continuum), with single points and forces by B3LYP-D4 in C-PCM water in PySCF (18 atoms): 146 s on 8 vCPUs (Intel Xeon).", "relaxation of the likeliest forms by B3LYP-D4 in C-PCM water, in PySCF (3 atoms): 17 s on 4 vCPUs (AMD EPYC).", "vibrations by B3LYP-D4 in C-PCM water, in PySCF, 3 runs (3 to 12 atoms): 5 to 366 s each on 4 vCPUs (AMD EPYC).", "def2-TZVPD single points in PySCF, in four functionals in SMD water, and in ωB97M-V also in C-PCM and a vacuum, 14 runs (3 to 22 atoms): 11 to 1,012 s each on 4 vCPUs (AMD EPYC).", "vibrations by B3LYP-D4 in C-PCM water, in PySCF, 6 runs (15 to 28 atoms): 216 to 1,705 s each on 16 vCPUs (AMD EPYC).", "a search for forms with more bound waters by a learned potential (OrbMol-v2, with a cheap continuum), with single points by B3LYP-D4 in C-PCM water in PySCF, 2 runs (18 to 28 atoms): 66 to 93 s each on 8 vCPUs (AMD EPYC, Intel Xeon).", "a search of outer waters by a learned potential (OrbMol-v2, with a cheap continuum), 18 runs (45 to 64 atoms): 400 to 1,807 s each on 32 vCPUs (AMD EPYC, Intel Xeon).", "relaxation with outer waters by B3LYP-D4 in C-PCM water, in PySCF, 22 runs (45 to 58 atoms): 397 to 1,399 s each on 16 vCPUs (AMD EPYC, Intel Xeon).", "a search of outer waters by a learned potential (OrbMol-v2, with a cheap continuum), with a closed-shell stand-in for the centre, 12 runs (45 to 64 atoms): 612 to 1,936 s each on 32 vCPUs (AMD EPYC, Intel Xeon).", "def2-TZVPD single points in PySCF, in three functionals in SMD water, 8 runs (45 to 51 atoms): 791 to 1,201 s each on 16 vCPUs (AMD EPYC).", "vibrations with outer waters by B3LYP-D4 in C-PCM water, in PySCF, 17 runs (51 to 61 atoms): 1,324 to 4,952 s each on 32 vCPUs (AMD EPYC, Intel Xeon).", "a search by a learned potential (OrbMol-v2, with a cheap continuum), with single points by B3LYP-D4 in C-PCM water in PySCF, 2 runs (22 atoms): 309 to 352 s each on 16 vCPUs (AMD EPYC).", "a search by a learned potential (OrbMol-v2, with a cheap continuum), with single points and forces by B3LYP-D4 in C-PCM water in PySCF, 2 runs (22 to 37 atoms): 370 to 1,362 s each on 16 vCPUs (AMD EPYC).", "def2-TZVPD single points in PySCF, in three functionals in SMD water, 8 runs (58 to 61 atoms): 867 to 2,532 s each on 32 vCPUs (AMD EPYC, Intel Xeon).", "relaxation of the likeliest forms by B3LYP-D4 in C-PCM water, in PySCF (31 atoms): 955 s on 16 vCPUs (AMD EPYC).", "def2-TZVPD single points in PySCF, in four functionals in SMD water, and in ωB97M-V also in C-PCM and a vacuum, 4 runs (25 to 28 atoms): 982 to 1,128 s each on 8 vCPUs (AMD EPYC, Intel Xeon).", "relaxation with outer waters by B3LYP-D4 in C-PCM water, in PySCF, 8 runs (61 to 64 atoms): 871 to 2,634 s each on 32 vCPUs (AMD EPYC, Intel Xeon).", "def2-TZVPD single points in PySCF, in three functionals in SMD water, 2 runs (64 atoms): 967 to 1,031 s each on 60 vCPUs (Intel Xeon)."]}